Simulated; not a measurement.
{"formula": "Fe3OF5", "space_group": "Pmn2_1", "property": "magnetic ground state among collinear orders", "method": {"name": "r²SCAN+U (U = 2.5 eV on Fe)", "program": "dft", "known_error": "On oxides and halides with a U in our tests, it told rightly whether a magnet has a net moment or is an antiferromagnet in 158 of 184, missed measured ordered moments by 0.3 μB on average, and gave an order to 10 of 11 that really have none. Its competing phases and elements may have used any of our builds. Put on one zero, their energies agreed within 0.13 meV per atom in nine of ten, but about one magnetic run in fifty ended in another state."}, "notes": ["The moments are spins alone, and a site's is that within a sphere whose radius is about 0.4 of its atom's shortest bond.", "A label such as Fe1 counts that element's sites, in the structure's order.", "In our tests on five chlorides and bromides, the gap in r²SCAN with a U was up to 1.5 eV too narrow. We have tested no fluoride, whose gap may be several eV too narrow."], "caution": "Some of these results are doubtful; see the notes after them.", "structure": {"cell": {"a": 3.149, "b": 4.748, "c": 14.194}, "sites": [["Fe", "2a", 0, 0.2107, 0], ["Fe", "2a", 0, 0.2315, 0.3489], ["Fe", "2a", 0, 0.2672, 0.6774], ["O", "2a", 0, 0.9485, 0.4466], ["F", "2a", 0, 0.5294, 0.2465], ["F", "2a", 0, 0.5412, 0.9166], ["F", "2a", 0, 0.569, 0.576], ["F", "2a", 0, 0.9491, 0.1093], ["F", "2a", 0, 0.9608, 0.7729]], "relaxed_in": "r²SCAN+U (U = 2.5 eV on Fe)", "starting_structure": "a calculated one from the Alexandria database"}, "values": {"magnetic_order": "antiferromagnetic", "kind_of_order_is_decided_in_this_method": true, "net_moment_μB_per_formula_unit": 0.0, "site_moments_μB": {"Fe1": [3.93, -3.93], "Fe2": [3.33, -3.33], "Fe3": [3.43, -3.43], "O": [0.27, -0.27], "F2": [0.03, -0.03], "F3": [0.04, -0.04]}, "list_of_orders": [{"order": "the ground state's order (spins opposed in none of the Fe1–Fe1 pairs at 3.16 Å, all of the Fe1–Fe2 pairs at 3.44 Å, all of the Fe1–Fe3 pairs at 3.74 Å, all of the Fe2–Fe3 pairs at 3.75 Å and all of the Fe1–Fe2 pairs at 3.75 Å)", "energy_meV_per_magnetic_atom": -73}, {"order": "spins opposed in all of the Fe1–Fe1 pairs at 3.16 Å, half of the Fe1–Fe2 pairs at 3.44 Å, half of the Fe1–Fe3 pairs at 3.74 Å, half of the Fe2–Fe3 pairs at 3.75 Å, half of the Fe1–Fe2 pairs at 3.75 Å and none at 4.95 Å", "energy_meV_per_magnetic_atom": -70}, {"order": "spins opposed in all of the Fe1–Fe1 pairs at 3.16 Å, half of the Fe1–Fe2 pairs at 3.44 Å, half of the Fe1–Fe3 pairs at 3.74 Å, half of the Fe2–Fe3 pairs at 3.75 Å, half of the Fe1–Fe2 pairs at 3.75 Å and all at 4.95 Å", "energy_meV_per_magnetic_atom": -70}, {"order": "parallel spins", "energy_meV_per_magnetic_atom": 0}]}, "ground_state": {"method": "r²SCAN+U", "program": "dft", "energy_above_hull_meV_per_atom": 23}, "notes_on_the_results": {"notes": ["By their coarse meshes of k-points, the list's energies can be several meV off.", "Another structure of this formula, one from the Materials Project in space group C2/m, lies 9 meV per atom below the crystal.", "Spins are parallel out to 3.15 Å, and opposed in all of the Fe1–Fe2 pairs at 3.39 Å and in all of the Fe1–Fe3 pairs at 3.74 Å. The spins form alternating (010) layers, 2.3 to 2.5 Å apart.", "This is the lowest state found from 45 collinear starts. The list's distances and energies, per Fe, are from rougher runs with fewer k-points, on the structure relaxed from parallel spins. With the two compared states relaxed and with the full k-points, this state lies 79 meV per Fe below parallel spins. In rougher runs, whose k-points may differ, another magnetic order lies only 3.4 meV per Fe above the one that is given, and has a gap in r²SCAN+U that is about 0.4 eV wider. The list leaves out further states, from −67 up.", "The electrons with a U may settle in several states, and this is the lowest that a search found in this cell."]}}